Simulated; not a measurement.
{"film": "porous organosilicate glass (SiCOH) with two methyl groups to three Si", "guest": "Li", "method": "Plane-wave PAW DFT in our DFT code, at Γ, in fixed periodic cells with one added atom of the guest. Many starts were proposed by a learned potential, and r²SCAN found every structure here, with a cutoff of 330 eV, coarse grids and a held total spin. Energies are single points at those structures, with a free spin and the program's search for lower electronic states, in r²SCAN, r²SCAN+rVV10 and PBEsol at 570 eV, and in HSE06 and DD-PBE0 at 510 eV. (The cutoffs are smooth, and the program's warnings quote their upper ends, 10% higher.) Another method may prefer another site, spin or path than r²SCAN's. DD-PBE0 is PBE0 with 1/ε∞ of exact exchange, here 0.54. A full shell with a wide gap was tested for a magnetic state only in r²SCAN. There is no spin–orbit coupling, and no thermal or zero-point term. A cell's highest filled and lowest empty Kohn–Sham levels are given where they lie at the guest, shifted for its images, which can put them outside the gap.", "cells": "The film is modelled by 5 periodic cells, with no surface, which were chosen from 12 for a low energy and a wide gap. Each was built from chosen groups, with no dangling bond, by Wooten, Winer and Weaire's bond switching on our own rough springs, at a chosen 1.12 g/cm³ and around a pore about 1 nm wide, so its chemistry is assumed, and a deposited film has more defects. The learned potential PET-MAD-S 1.6 then relaxed each, with or without a brief anneal, and kept whichever of 50 or more local disturbances lowered it, and r²SCAN+rVV10 relaxed it to zero stress. This record uses 3 of them.", "check_against_measurements": "We found no measured energy of solution or charge level to check these against. Ten ions' bonds in silica, two silicate glasses and As₂Se₃ were a mean of 3.7% from those in X-ray absorption, and mostly too long, which missed our mark of 3%. The measured ions have compensating charges nearby, which these lack, and six are in a glass of another composition.", "known_errors": "Cells scatter by a median 0.14 eV, and in 10 trials another seed's first search moved the stablest energy by a mean of 0.15 eV (each about 6% of a typical one), and at worst by 0.65 eV. In cells four times as large, 9 energies at charge +1 moved by a mean of 0.02 eV (about 1%), 16 at +2 by 0.10 eV (2%), and 10 at higher charges by 0.25 eV (5%), and at worst by 0.53 eV. About a tenth of charged sites have a potential that is centred away from the guest, and can be further off. VASP's r²SCAN, at the same structures, differed from 21 energies of solution by a mean of 0.04 eV (1.5%). A search twice as hard found a site over 0.1 eV lower for 16 of 81 charges, and ended that much higher for 3. Real films have rarer and deeper sites, and other defects, than a few small cells do, and their density may differ.", "film_alone": {"atoms_in_a_cell": {"Si": 27, "C": 18, "O": 45, "H": 54}, "density_g_per_cm3": 1.29, "r²SCAN_permittivity_at_Γ_as_a_median_of_three_cells": {"static": 2.59, "optical": 1.85}, "gap_at_Γ_eV": {"r²SCAN": 6.39, "r²SCAN+rVV10": 6.26, "PBEsol": 5.65, "HSE06": 7.02, "DD-PBE0": 10.24}}, "definitions": "An energy of solution is that of moving one atom from its own crystal (bcc Li, relaxed in each semilocal method on a dense mesh), or from the vacuum, to the lowest site found in a cell. Any electrons go to or from the middle of that method's gap. A real contact sets another Fermi level, and each eV higher adds the charge × 1 eV, so a negative energy needn't mean that the metal dissolves. A charge is the whole cell's, and needn't be the guest's oxidation state. Its images are corrected by Kumagai and Oba's scheme. Charges from 0 to +1 were tried. A learned potential relaxed over 100 starts in a cell, in its voids and its bonds, and at each charge r²SCAN relaxed the lowest few and some others. The guest replaces no atom, so a slow reaction with the film could end lower. A charge has values only if r²SCAN leaves no loose electron, hole or spin in the film in at least half of the cells, though the film's own bonds may take up or give a pair of electrons. A level under 0 or over the gap lies in a band. Two of the film's atoms count as bonded up to 0.33 Å over their covalent radii's sum, unless both are Si, Ge, B or P and they share two or more N, O or C neighbours. A bond is listed as broken or made only if their distance also changes by over 0.5 Å, and a metal's contacts with metals, Si or Ge aren't listed.", "stablest_charge_at_mid-gap": {"r²SCAN": "+1", "r²SCAN+rVV10": "+1", "PBEsol": "+1", "HSE06": "+1", "DD-PBE0": "+1"}, "its_mean_energy_of_solution_eV": {"from_its_crystal": {"r²SCAN": -1.3, "r²SCAN+rVV10": -1.38, "PBEsol": -1.34}, "from_the_free_atom": {"r²SCAN": -2.87, "r²SCAN+rVV10": -3.0, "PBEsol": -3.01, "HSE06": -3.2, "DD-PBE0": -3.68}}, "references'_moments_μB": {"the_free_atom": 1.0}, "mean_charge_levels_over_the_valence_edge_eV": {"r²SCAN": {"+1/0": 5.5}, "r²SCAN+rVV10": {"+1/0": 5.42}, "PBEsol": {"+1/0": 5.19}, "HSE06": {"+1/0": 6.24}, "DD-PBE0": {"+1/0": 8.42}}, "methods_agree_on": {"the_stablest_charge": true, "the_sign_from_its_crystal": true, "the_sign_from_the_free_atom": true}, "by_charge": {"0": {"mean_from_its_crystal_eV": {"r²SCAN": 1.0, "r²SCAN+rVV10": 0.91, "PBEsol": 1.03}, "mean_from_the_free_atom_eV": {"r²SCAN": -0.57, "r²SCAN+rVV10": -0.71, "PBEsol": -0.65, "HSE06": -0.47, "DD-PBE0": -0.38}, "r²SCAN_lowest_sites": {"cell 1": {"from_its_crystal_eV": 0.95, "film's_bonds_changed": "none", "neighbours_Å": "O 2.03, O 2.05", "guest's_Bader_charge_e": 0.33, "cell's_moment_μB": 1.0, "guest's_Hirshfeld_moment_μB": 0.49, "atoms_within_3.6_Å_of_the_guest_xyz": "O -0.67 -0.74 1.77; O 1.56 -1.09 0.76; Si 0.69 -1.63 2.06; H 0.48 2.60 1.27; Si -2.14 -0.63 2.52; Si 3.07 -1.48 0.24; H -3.44 -0.47 0.46"}, "cell 2": {"from_its_crystal_eV": 1.01, "film's_bonds_changed": "none", "neighbours_Å": "O 2.06, O 2.08", "guest's_Bader_charge_e": 0.27, "cell's_moment_μB": 1.0, "guest's_Hirshfeld_moment_μB": 0.57, "highest_filled_level": {"over_the_film's_valence_edge_eV": 5.44, "share_on_the_guest": 0.51}, "atoms_within_3.6_Å_of_the_guest_xyz": "O -1.27 0.73 -1.45; O 0.40 -1.07 -1.74; Si -0.71 -0.25 -2.64; Si 1.05 -2.57 -1.76; Si -1.89 2.25 -1.47; O 0.35 -3.35 -0.54"}, "cell 3": {"from_its_crystal_eV": 1.05, "film's_bonds_changed": "none", "neighbours_Å": "O 2.06, O 2.07", "guest's_Bader_charge_e": 0.3, "cell's_moment_μB": 1.0, "guest's_Hirshfeld_moment_μB": 0.54, "highest_filled_level": {"over_the_film's_valence_edge_eV": 5.52, "share_on_the_guest": 0.47}, "atoms_within_3.6_Å_of_the_guest_xyz": "O 0.28 1.85 -0.86; O 0.09 1.35 1.56; Si 0.17 2.67 0.57; Si -0.12 1.01 3.14; Si 0.94 2.19 -2.34; H 1.81 -1.97 -2.08; O 0.96 0.82 -3.18; H 3.37 -0.33 0.67; O 0.59 -0.39 3.42"}}}, "+1": {"mean_from_its_crystal_eV": {"r²SCAN": -1.3, "r²SCAN+rVV10": -1.38, "PBEsol": -1.34}, "mean_from_the_free_atom_eV": {"r²SCAN": -2.87, "r²SCAN+rVV10": -3.0, "PBEsol": -3.01, "HSE06": -3.2, "DD-PBE0": -3.68}, "r²SCAN_lowest_sites": {"cell 1": {"from_its_crystal_eV": -1.37, "charge_correction_in_that_eV": 0.51, "film's_bonds_changed": "none", "neighbours_Å": "O 1.95, O 1.97, O 1.98", "guest's_Bader_charge_e": 0.92, "cell's_moment_μB": 0, "atoms_within_3.6_Å_of_the_guest_xyz": "O 0.71 1.08 -1.46; O -1.12 -1.58 0.37; O 1.57 -0.33 1.16; H -1.94 2.02 -0.11; O -1.01 -1.60 -2.25; Si 1.06 -0.26 2.73; Si -1.97 -2.04 -1.00; Si -0.05 2.56 -1.60; Si 1.98 0.37 -2.27; Si 2.90 -0.94 0.38; O 2.89 -0.28 -1.08; O -0.17 -1.29 2.81; Si -1.03 -2.28 1.86; C -1.81 2.33 -1.15; O 0.49 1.23 2.99; H -2.29 1.59 -1.79; O 1.34 -0.82 -3.17; Si 0.41 -2.11 -2.86"}, "cell 2": {"from_its_crystal_eV": -1.3, "charge_correction_in_that_eV": 0.52, "film's_bonds_changed": "none", "neighbours_Å": "O 1.97, O 2.02, O 2.23, O 2.25", "guest's_Bader_charge_e": 0.92, "cell's_moment_μB": 0, "atoms_within_3.6_Å_of_the_guest_xyz": "O -0.14 -0.80 1.79; O 1.72 0.57 -0.89; O -0.75 -0.70 -1.98; O 0.00 1.67 1.51; O -1.98 1.43 -1.28; Si -0.08 0.56 2.72; Si -1.17 0.79 -2.52; Si 1.40 1.98 -1.66; O 2.24 -1.94 -0.53; Si -0.59 -2.40 1.82; Si 2.86 -0.61 -1.21; O 0.19 1.66 -2.69; O -3.13 -0.14 0.45; O 0.92 3.03 -0.54; O -1.98 -2.44 0.99; Si 0.70 3.10 1.08; O 0.51 -3.21 0.96; Si 1.25 -3.22 -0.48; Si -3.26 1.32 -0.26; Si -0.89 -2.25 -2.56; O 0.16 -3.12 -1.68"}, "cell 3": {"from_its_crystal_eV": -1.22, "charge_correction_in_that_eV": 0.49, "film's_bonds_changed": "none", "neighbours_Å": "O 1.93, O 2.05, O 2.06, O 2.19", "guest's_Bader_charge_e": 0.91, "cell's_moment_μB": 0, "atoms_within_3.6_Å_of_the_guest_xyz": "O 1.81 -0.60 0.31; O -1.23 0.96 1.34; O -0.80 0.23 -1.88; O -1.37 -1.49 0.84; Si -2.37 -0.21 1.02; O 1.67 0.86 -1.79; Si 2.75 0.32 -0.71; Si 0.56 0.23 -2.82; O -2.97 0.14 -0.43; Si 2.10 -1.75 1.49; Si -2.42 0.63 -1.89; O 0.83 -2.75 1.45; Si -0.78 -2.82 1.61; H 1.08 -2.14 -2.46; Si -1.12 2.00 2.61; H 1.35 -0.32 3.31"}}}}, "run_times": ["the guest's starting places, by geometry alone, 3 runs: 18 s each on 4 vCPUs (Intel Xeon).", "relaxations with a learned potential, and not DFT, 12 runs (145 atoms): 4 to 41 s each on one shared H100.", "relaxations at each charge, in r²SCAN at the searches' cutoff, in our DFT code, 3 runs (145 atoms): 747 to 2,085 s each on 8 vCPUs (AMD EPYC, Intel Xeon).", "single points in r²SCAN, then r²SCAN+rVV10, then PBEsol, with the search for lower states, in our DFT code, 9 runs (144 to 145 atoms): 53 to 288 s each on 8 vCPUs (AMD EPYC, Intel Xeon).", "single points in HSE06, then DD-PBE0, with the search for lower states, in our DFT code, 9 runs (144 to 145 atoms): 15 to 33 s each on one H200.", "relaxations of the film with the guest taken out, in r²SCAN at the searches' cutoff, in our DFT code, 3 runs (144 atoms): 148 to 170 s each on 4 vCPUs (AMD EPYC).", "single points in r²SCAN, with the search for lower states, in our DFT code (144 atoms): 53 s on 8 vCPUs (AMD EPYC).", "the free atom in r²SCAN, in our DFT code (1 atoms): 29 s on 8 vCPUs (AMD EPYC).", "the free atom in r²SCAN+rVV10, in our DFT code (1 atoms): 35 s on 8 vCPUs (AMD EPYC).", "the free atom in PBEsol, in our DFT code (1 atoms): 17 s on 8 vCPUs (AMD EPYC).", "the free atom in HSE06, in our DFT code (1 atoms): 22 s on 8 vCPUs (AMD EPYC).", "the free atom in DD-PBE0, in our DFT code (1 atoms): 49 s on 8 vCPUs (AMD EPYC).", "the guest's own crystal, relaxed in r²SCAN, in our DFT code (1 atoms): 8 s on 8 vCPUs (AMD EPYC).", "the guest's own crystal, relaxed in r²SCAN+rVV10, in our DFT code (1 atoms): 10 s on 8 vCPUs (AMD EPYC).", "the guest's own crystal, relaxed in PBEsol, in our DFT code (1 atoms): 7 s on 8 vCPUs (AMD EPYC)."]}